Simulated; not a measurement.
{"formula": "Bi4Si3O12", "space_group": "I-43d", "property": "relaxed structure and ground state", "method": {"name": "vdW-DF-cx", "program": "VASP 6.6.1", "in_general": "The crystal is relaxed with density functional theory in VASP, a plane-wave PAW code, using vdW-DF-cx, a nonlocal van der Waals functional, with spin. DFT starts from a learned potential's guess (PET-MAD or PET-OMat) where that lies near the starting structure, and from the starting structure too where the guess goes far. A few collinear magnetic orders are tried wherever a moment survives, and the relaxation keeps the starting symmetry unless such an order lowers it. All this is at 0 K, for perfectly ordered crystals, without zero-point energy, spin–orbit coupling or a Hubbard U. VASP gives the energies, forces and stresses, and our own optimiser moves the atoms and the cell, with the stress corrected for the finite cutoff.", "caveats": ["Spin–orbit coupling, which is left out, may narrow this gap. In our tests on 266 insulators with bismuth, pooled over methods from PBE and r²SCAN to hybrids and G₀W₀, it took 0.45 eV off the gap in the median, and up to 1.7."]}, "values": {"volume_Å3_per_atom": 14.28, "density_g_per_cm3": 6.81, "formation_energy_eV_per_atom": -2.084, "band_gap_eV": 4.02, "least_direct_gap_eV": 4.06, "magnetic_order": "none"}, "structure": {"cell": {"a": 10.276}, "sites": [["Bi", "16c", 0.0807, 0.0807, 0.0807], ["Si", "12a", 0.375, 0, 0.25], ["O", "48e", 0.0383, 0.1198, 0.6892]], "relaxed_in": "vdW-DF-cx", "starting_structure": "a measured one from the Crystallography Open Database", "before_relaxation": {"space_group": "I-43d", "cell": {"a": 10.287}, "sites": [["Bi", "16c", 0.0849, 0.0849, 0.0849], ["Si", "12a", 0.375, 0, 0.25], ["O", "48e", 0.0389, 0.119, 0.691]]}}, "measured": ["Measured at an unlisted temperature: a = 10.287 Å (Zeitschrift für Kristallographie 212, 48, 1997; COD 9011510). The relaxed volume is 0.3% smaller. In the measured cell, the relaxed fractional coordinates put every atom within 0.08 Å of its measured place."], "notes_on_the_results": {"notes": ["Relaxed Bi₄Si₃O₁₂: space group I-43d, 38 atoms in the primitive cell, 14.28 Å³ per atom, 6.81 g/cm³", "Neighbours: Bi has 6 O (3 at 2.20 and 3 at 2.56 Å). Si has 4 O at 1.64 Å [SiO₄ tetrahedron, angles 107 to 114°]. O has 1 Si at 1.64 Å and 2 Bi at 2.20 and 2.56 Å. The shortest Bi–Si distance is 3.53 Å and Bi–Bi 3.85 Å.", "Formation energy: −2.084 eV per atom, from rhombohedral Bi (space group R-3m), Si (space group Fd-3m) and O₂ molecules.", "Magnetism: no moments survive from a start with parallel spins.", "Band gap (vdW-DF-cx): 4.02 eV, indirect, from H to a point near k = (0.75, 0.01, 0.01). At their nearest, the two edges' k-points lie 0.16 Å⁻¹ apart. The least direct gap is 4.06 eV, at a point near k = (0.8, 0, 0). Spin–orbit coupling, which is left out, may narrow this gap. In our tests on 266 insulators with bismuth, pooled over methods from PBE and r²SCAN to hybrids and G₀W₀, it took 0.45 eV off the gap in the median, and up to 1.7. Here k is in the reciprocal axes of the conventional cell."]}, "run_times": {"this_calculation": ["The learned potential PET-MAD, first guess at the structure, which DFT may not use (38 atoms): 10 s on 4 vCPUs (AMD EPYC).", "VASP, vdW-DF-cx single point, 2 runs (38 atoms): 68 s (2×2×2 k-mesh, spin-polarised, light settings) and 2.9 min (32 k-points) on 32 vCPUs.", "The learned potential PET-OMat, finite-difference Hessian to precondition DFT's relaxation (38 atoms): 6 s on 4 vCPUs (AMD EPYC).", "VASP, vdW-DF-cx relaxation (38 atoms, 2×2×2 k-mesh, 3 steps): 4.1 min on 32 vCPUs (AMD EPYC).", "VASP, vdW-DF-cx single point with band energies (38 atoms, 3×3×3 k-mesh, bands at 53 k-points): 5.9 min on 32 vCPUs (AMD EPYC).", "Together these used 7.5 vCPU-hours."]}}